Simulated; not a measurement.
{"formula": "HgGeSe", "space_group": "Pmn2_1", "property": "Seebeck coefficient against doping and temperature", "of": {"carriers": "electrons"}, "method": {"name": "Boltzmann equation at a constant relaxation time, on r²SCAN's bands with spin–orbit coupling and without rVV10", "program": "The DFT code and BoltzTraP2 26.3.1", "known_error": "In our tests on 18 doped crystals with gaps under 1 eV in r²SCAN, it missed 76 measured coefficients by 24 μV/K in the median, and nine in ten by under 100."}, "notes": ["BoltzTraP2 interpolated the bands from 563 k-points that symmetry leaves distinct, and misses further points near the edges by about 2 meV.", "The undoped values hang on the gap, and the coefficient above all on the assumption that electrons and holes have the same relaxation time. At 300 K they hold only for a perfect crystal, since a real one's defects can outnumber so few carriers.", "Each mass is that of one parabolic band with as many electrons and the same conductivity or Seebeck coefficient. Those are of the electrons alone, and count the undoped crystal's own among them.", "The values without an axis are for grains of all orientations side by side.", "While one sign of carrier conducts, the coefficient depends on how the relaxation time changes with energy, and not on its length. The second set of values has scattering in proportion to the density of states, which in doped crystals missed measurements by more, nearly always falling short, and sometimes had the wrong sign.", "Doping only moves the Fermi level in the static crystal's bands, which is crude at 10²¹ per cm³. Phonon drag and polarons are left out, and whether the crystal can be so doped or so heated isn't calculated."], "caution": "Some of these results are doubtful; see the notes after them.", "values": {"net_doping_per_cm3": [1e+18, 1e+19, 1e+20, 1e+21], "seebeck_coefficient_microvolt_per_K": {"300 K": [-423, -229, -71, -30], "600 K": [-224, -298, -136, -59], "900 K": [-119, -206, -189, -85]}, "seebeck_coefficient_with_scattering_by_density_of_states_microvolt_per_K": {"300 K": [-387, -197, -50, -7], "600 K": [-342, -264, -88, -7], "900 K": [-240, -240, -121, -10]}, "seebeck_coefficient_by_axis_microvolt_per_K": {"a": {"300 K": [-424, -229, -71, -27], "600 K": [-359, -304, -132, -54], "900 K": [-258, -280, -184, -80]}, "b": {"300 K": [-418, -225, -70, -36], "600 K": [-83, -286, -138, -67], "900 K": [18, -114, -196, -93]}, "c": {"300 K": [-429, -235, -75, -28], "600 K": [-171, -300, -140, -56], "900 K": [-89, -188, -191, -82]}}, "conductivity_over_relaxation_time_1e18_per_ohm_m_s": {"300 K": [0.11, 1.1, 11, 95], "600 K": [0.31, 1.1, 11, 92], "900 K": [1.6, 2.0, 11, 88]}, "conductivity_over_relaxation_time_by_axis_1e18_per_ohm_m_s": {"a": {"300 K": [0.17, 1.7, 17, 130], "600 K": [0.39, 1.7, 16, 120], "900 K": [1.9, 2.7, 16, 120]}, "b": {"300 K": [0.091, 0.9, 8.6, 90], "600 K": [0.29, 0.92, 8.6, 87], "900 K": [1.7, 1.9, 8.7, 83]}, "c": {"300 K": [0.074, 0.76, 8.1, 70], "600 K": [0.23, 0.82, 8.1, 68], "900 K": [1.3, 1.5, 8.0, 65]}}, "undoped_seebeck_coefficient_microvolt_per_K": {"300 K": -212, "600 K": -127, "900 K": -105}, "undoped_seebeck_coefficient_with_scattering_by_density_of_states_microvolt_per_K": {"300 K": -561, "600 K": -327, "900 K": -238}, "undoped_seebeck_coefficient_by_axis_microvolt_per_K": {"a": {"300 K": -550, "600 K": -327, "900 K": -252}, "b": {"300 K": 34, "600 K": 45, "900 K": 35}, "c": {"300 K": -48, "600 K": -58, "900 K": -74}}, "undoped_conductivity_over_relaxation_time_1e18_per_ohm_m_s": {"300 K": 0.0025, "600 K": 0.27, "900 K": 1.6}, "undoped_conductivity_over_relaxation_time_by_axis_1e18_per_ohm_m_s": {"a": {"300 K": 0.0029, "600 K": 0.31, "900 K": 1.9}, "b": {"300 K": 0.0027, "600 K": 0.28, "900 K": 1.7}, "c": {"300 K": 0.002, "600 K": 0.21, "900 K": 1.2}}, "undoped_carriers_of_each_sign_per_cm3": {"300 K": 1.5e+16, "600 K": 1.6e+18, "900 K": 1e+19}, "fermi_level_above_the_conduction_band_bottom_eV": {"300 K": [-0.06, 0.0, 0.13, 0.49], "600 K": [-0.14, -0.05, 0.12, 0.47], "900 K": [-0.13, -0.09, 0.08, 0.45]}, "conductivity_mass_in_electron_masses": {"300 K": [0.26, 0.25, 0.25, 0.3], "600 K": [0.25, 0.25, 0.26, 0.31], "900 K": [0.26, 0.26, 0.26, 0.32]}, "seebeck_mass_in_electron_masses": {"300 K": [0.58, 0.57, 0.53, 1.0], "600 K": [0.56, 0.56, 0.57, 1.0], "900 K": [0.61, 0.61, 0.64, 0.99]}, "highest_power_factor_over_relaxation_time_1e10_W_per_m_K2_s": {"300 K": 9.2, "600 K": 33, "900 K": 63}, "doping_at_that_power_factor_per_cm3": {"300 K": 7e+20, "600 K": 8e+20, "900 K": 9e+20}, "seebeck_coefficient_at_that_power_factor_microvolt_per_K": {"300 K": -35, "600 K": -65, "900 K": -90}, "with_a_coefficient_of_at_least_100_microvolt_per_K": {"highest_power_factor_over_relaxation_time_1e10_W_per_m_K2_s": {"300 K": 6.9, "600 K": 23, "900 K": 62}, "doping_at_that_power_factor_per_cm3": {"300 K": 3e+19, "600 K": 2e+20, "900 K": 7e+20}, "seebeck_coefficient_at_that_power_factor_microvolt_per_K": {"300 K": -145, "600 K": -101, "900 K": -101}}, "gap_of_these_bands_eV": 0.38}, "structure": {"cell": {"a": 3.644, "b": 7.457, "c": 5.806}, "sites": [["Hg", "2a", 0, 0.0284, 0], ["Ge", "2a", 0, 0.6318, 0.353], ["Se", "2a", 0, 0.6026, 0.7954]], "relaxed_in": "r²SCAN+rVV10", "starting_structure": "a calculated one from the Alexandria database"}, "ground_state": {"method": "r²SCAN+rVV10", "program": "dft", "energy_above_hull_meV_per_atom": 83, "magnetic_order": "none"}, "notes_on_the_results": {"notes": ["The undoped crystal's own electrons and holes change the coefficient by 10 μV/K or more up to 10¹⁹ per cm³ at 600 K and up to 10¹⁹ at 900 K, and the second set's often at heavier doping and lower temperature too. Those values hang on the gap, and on giving electrons and holes the same relaxation time. r²SCAN usually makes a gap too narrow. HSE06 gives these bands a gap of 0.45 eV.", "The bands have a gap of 0.38 eV, against a gap of 0.48 eV without spin–orbit coupling.", "Within 0.3 eV of their bottom, the conduction bands have minima at the zone-boundary point k = (0.5, 0, 0.5) (one valley, shared by 2 bands), at a point near k = (0.31, 0.5, 0.38) (4 valleys, in one spin–orbit branch, 0.26 eV higher) and at a point near k = (0.31, 0.5, 0.36) (4 valleys, in one spin–orbit branch, 0.28 eV higher). Here k is in the reciprocal axes of the conventional cell. Valleys with a barrier of under 15 meV between them count as one. Where the coupling parts the spins, a valley that is named for a point may lie beside it.", "The highest power factor is sought among the dopings of 10¹⁷ to 10²¹ per cm³ that give the coefficient the carriers' own sign, and leave the Fermi level within 0.5 eV of the gap. At 300, 600 and 900 K its coefficient is under 100 μV/K in size, so the carriers' own conduction of heat would leave a poor thermoelectric.", "The remaining notes are on the crystal's structure and ground state.", "The crystal's relaxation moved far from the starting structure.", "Another structure of this formula, one from Alexandria in space group P2_1/m, lies 12 meV per atom below the crystal.", "In r²SCAN+rVV10, a gap as narrow as this crystal's is often half the real one, or less."]}, "run_times": {"this_property": ["r²SCAN single point, 2 runs (6 atoms): 8 s (60 k-points) and 14 s (240 k-points) on 4 vCPUs (AMD EPYC).", "r²SCAN single point with band energies, 5 runs (6 atoms, 144 k-points): from 11 s (bands at 10 k-points) to 23 s (bands at 164 k-points) on 4 vCPUs (AMD EPYC), summing to 72 s.", "r²SCAN+SOC single point with band energies, 4 runs (6 atoms, 120 k-points): from 23 s (bands at 54 k-points) to 58 s (bands at 252 k-points) on 16 vCPUs (AMD EPYC), summing to 2.7 min.", "BoltzTraP2, band interpolation and Boltzmann transport (6 atoms, 10 bands, 563 irreducible k-points): 23 s on 4 vCPUs (Intel Xeon).", "BoltzTraP2, band interpolation and search for valleys (6 atoms, 10 bands, 563 irreducible k-points): 24 s on 4 vCPUs (Intel Xeon).", "Together these used 53 vCPU-minutes."]}}